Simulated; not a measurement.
{"formula": "Zr4Ir7Ga6", "space_group": "Im-3m", "property": "Bader charges", "method": {"name": "r²SCAN, with Bader's analysis of the density", "program": "our DFT code", "known_error": "In our tests on over 100 crystals, our DFT code's and VASP's mean charges of an element differed by 0.01 e in the median, and by about 0.3 e at most, in perchlorates, where our DFT code's match a calculation with all the electrons."}, "notes": ["Sites are numbered by element in the order of the structure's list, and are given only where an element's atoms differ by 0.05 e or more.", "A Bader charge is not an oxidation state: in a salt it's usually smaller, and in an alloy it also counts how the atoms share the space.", "Our own script averages the atoms' charges, and gives any maximum of the density on a bond between two like atoms of a non-metal or metalloid to those atoms.", "Electrons between the atoms, as in an electride, count as an atom's unless the density has a maximum there.", "The values leave out spin–orbit coupling."], "caution": "The crystal's structure or ground state is in some doubt; see the notes after the results.", "values": {"mean_charges_e": {"Zr": 1.83, "Ir": -1.21, "Ga": 0.2}, "charges_of_unlike_sites_e": {"Ir1": -1.49, "Ir2": -1.17}, "mean_basin_volumes_Å3": {"Zr": 13.0, "Ir": 20.3, "Ga": 13.3}}, "structure": {"cell": {"a": 8.179}, "sites": [["Zr", "8c", 0.25, 0.25, 0.25], ["Ir", "2a", 0, 0, 0], ["Ir", "12d", 0.25, 0, 0.5], ["Ga", "12e", 0.3078, 0, 0]], "relaxed_in": "r²SCAN", "starting_structure": "a calculated one from the Alexandria database"}, "ground_state": {"method": "r²SCAN", "program": "our DFT code", "energy_above_hull_meV_per_atom": 5, "magnetic_order": "ferromagnetic", "kind_of_order_is_decided_in_this_method": false}, "notes_on_the_results": {"notes": ["The remaining notes are on the crystal's structure and ground state.", "The magnetic order is undecided, since the lowest states are too close to rank with confidence. DFT often gives a metal weak moments that the real one lacks, so this one's may not be real.", "The moments vanish in a run with spin–orbit coupling, so the magnetic order that is given may exist only without it."]}, "run_times": {"this_property": ["Our DFT code, r²SCAN single point with Bader charges (17 atoms, 7×7×7 k-mesh, spin-polarised): 37 s on 16 vCPUs (AMD EPYC)."]}}